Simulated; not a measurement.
{"formula": "Sr5Ca3Mn7TiO24", "space_group": "Cm", "property": "magnetic ground state among collinear orders", "method": {"name": "r²SCAN+U (U = 1.7 eV on Mn and 1.4 eV on Ti)", "program": "dft", "known_error": "On oxides and halides with a U in our tests, it told rightly whether a magnet has a net moment or is an antiferromagnet in 158 of 184, missed measured ordered moments by 0.3 μB on average, and gave an order to 10 of 11 that really have none. Its competing phases and elements may have used any of our builds. Put on one zero, their energies agreed within 0.13 meV per atom in nine of ten, but about one magnetic run in fifty ended in another state."}, "notes": ["The moments are spins alone, and a site's is that within a sphere whose radius is about 0.4 of its atom's shortest bond.", "A label such as Mn1 counts that element's sites, in the structure's order.", "In our tests on oxides, the gap in r²SCAN with a U missed measured ones by 0.5 eV on average, and was about as often too wide as too narrow."], "caution": "Some of these results are doubtful; see the notes after them.", "structure": {"cell": {"a": 10.766, "b": 10.693, "c": 7.545, "beta": 90.01}, "sites": [["Sr", "2a", 0, 0, 0], ["Sr", "2a", 0.0001, 0, 0.4978], ["Sr", "2a", 0.5023, 0, 0.4974], ["Sr", "4b", 0.249, 0.2519, 0.4974], ["Ca", "2a", 0.5002, 0, 1.0001], ["Ca", "4b", 0.2512, 0.2521, 1.0003], ["Mn", "2a", 0.2508, 0, 0.246], ["Mn", "2a", 0.7488, 0, 0.2455], ["Mn", "2a", 0.7488, 0, 0.7517], ["Mn", "4b", 0.5007, 0.249, 0.2455], ["Mn", "4b", 0.5008, 0.2491, 0.7519], ["Ti", "2a", 0.251, 0, 0.7525], ["O", "2a", 0.2307, 0, 0.0027], ["O", "2a", 0.2701, 0, 0.494], ["O", "2a", 0.7226, 0, 0.9986], ["O", "2a", 0.769, 0, 0.4981], ["O", "4b", 0.0295, 0.2511, 0.9988], ["O", "4b", 0.1233, 0.127, 0.7314], ["O", "4b", 0.1244, 0.3756, 0.2666], ["O", "4b", 0.1253, 0.1253, 0.268], ["O", "4b", 0.1245, 0.3756, 0.7294], ["O", "4b", 0.3718, 0.3723, 0.2211], ["O", "4b", 0.3718, 0.3724, 0.7763], ["O", "4b", 0.3761, 0.125, 0.214], ["O", "4b", 0.3781, 0.1268, 0.7778], ["O", "4b", 0.4802, 0.2489, 0.4976]], "relaxed_in": "r²SCAN+U (U = 1.7 eV on Mn and 1.4 eV on Ti)", "starting_structure": "a calculated one from the Alexandria database"}, "values": {"magnetic_order": "ferrimagnetic", "kind_of_order_is_decided_in_this_method": false, "net_moment_μB_per_formula_unit": 3.0, "magnetisation_T": 0.081, "site_moments_μB": {"Mn1": 2.49, "Mn2": 2.51, "Mn3": -2.52, "Mn4": -2.52, "Mn5": 2.51}, "list_of_orders": [{"order": "the ground state's order (spins opposed in all of the Mn2–Mn3 pairs at 3.72 Å, all of the Mn4–Mn5 pairs at 3.73 Å, all of the Mn3–Mn5 pairs at 3.78 Å and all of the Mn4–Mn5 pairs at 3.83 Å)", "energy_meV_per_magnetic_atom": -34}, {"order": "spins opposed in none of the Mn2–Mn3 pairs at 3.72 Å, none of the Mn4–Mn5 pairs at 3.73 Å, all of the Mn3–Mn5 pairs at 3.78 Å and all of the Mn4–Mn5 pairs at 3.83 Å", "energy_meV_per_magnetic_atom": -34}, {"order": "spins opposed in none of the Mn2–Mn3 pairs at 3.72 Å, none of the Mn4–Mn5 pairs at 3.73 Å, all of the Mn3–Mn5 pairs at 3.78 Å and none of the Mn4–Mn5 pairs at 3.83 Å", "energy_meV_per_magnetic_atom": -33}, {"order": "parallel spins", "energy_meV_per_magnetic_atom": 0}]}, "ground_state": {"method": "r²SCAN+U", "program": "dft", "energy_above_hull_meV_per_atom": 38}, "notes_on_the_results": {"notes": ["By their coarse meshes of k-points, the list's energies can be several meV off.", "The magnetic order is undecided, since the lowest states are too close to rank with confidence. One of them has opposed spins and no net moment, and the values are for another. Spins are opposed in all of the Mn4–Mn5 pairs at 3.72 Å and in all of the Mn2–Mn3 pairs at 3.73 Å. The pairs that O bridges at over 140° are Mn–O–Mn at 3.72 to 3.82 Å (161 to 170°), all opposed.", "This is the lowest state found from 59 collinear starts. The list's distances and energies, per Mn, are from rougher runs with fewer k-points, on the structure relaxed from parallel spins. With the two compared states relaxed and with the full k-points, this state lies 40 meV per Mn below parallel spins. In rougher runs, whose k-points may differ, another magnetic order lies only 1.9 meV per Mn above the one that is given, and has a gap in r²SCAN+U that is about 0.3 eV narrower. The list leaves out further states, from −31 up."]}}